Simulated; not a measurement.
{"formula": "Na2ZnS2", "space_group": "Ibam", "property": "effective masses", "method": {"name": "r²SCAN without spin–orbit coupling or phonons, as the bare bands' conductivity masses, averaged over each edge's carriers at 300 K", "program": "The DFT code and BoltzTraP2 26.3.1", "known_error": "In our tests against HSE06 with spin–orbit coupling, r²SCAN's mean masses were 8% off for the electrons of 12 semiconductors and 13% off for the holes of nine, which were mostly too light."}, "notes": ["A carrier's mass is the harmonic mean over directions.", "The distance to the next band is the least at one k-point, among the states within 0.1 eV of the edge.", "The remaining notes are on the crystal's structure and ground state.", "The gap in r²SCAN is typically 20 to 30% too narrow, by our tests."], "values": {"electron_mass_mₑ": 0.28, "electron_masses_by_direction_mₑ": {"along c": 0.27, "along a": 0.28, "along b": 0.3}, "electron_density_of_states_mass_mₑ": 0.28, "effective_density_of_conduction_states_at_300_K_per_cm3": 3.6e+18, "conduction_bottom_at": "Γ", "distance_to_the_next_conduction_band_eV": 1.23, "hole_mass_mₑ": 1.7, "hole_masses_by_direction_mₑ": {"along c": 1.3, "along b": 1.6, "along a": 2.2}, "hole_density_of_states_mass_mₑ": 2.4, "effective_density_of_valence_states_at_300_K_per_cm3": 9.3e+19, "valence_top_at": "Γ", "distance_to_the_next_valence_band_eV": 0.0}, "structure": {"cell": {"a": 6.377, "b": 11.155, "c": 5.863}, "sites": [["Na", "8j", 0.1532, 0.3578, 0], ["Zn", "4a", 0, 0, 0.25], ["S", "8j", 0.2136, 0.1116, 0]], "relaxed_in": "r²SCAN", "starting_structure": "a calculated one from the Materials Project"}, "ground_state": {"method": "r²SCAN", "program": "dft", "energy_above_hull_meV_per_atom": 10, "magnetic_order": "none"}, "run_times": {"this_property": ["r²SCAN single point with band energies, 2 runs (10 atoms, 48 k-points): 10 s (bands at 48 k-points) and 12 s (bands at 99 k-points) on 4 vCPUs (AMD EPYC).", "r²SCAN single point with band energies, 4 runs (10 atoms, 48 k-points): from 10 s (bands at 231 k-points) to 12 s (bands at 257 k-points) on 16 vCPUs (AMD EPYC), summing to 43 s.", "BoltzTraP2, band interpolation and Boltzmann transport (10 atoms, 4 bands, 611 irreducible k-points): 21 s on 4 vCPUs (AMD EPYC).", "Together these used 14 vCPU-minutes."]}}